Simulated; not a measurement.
{"material": "monolayer GeS on Ti(10-11)", "family": "contacts to monolayer semiconductors", "design": {"channel": "GeS", "contact": "Ti", "face": "(10-11)"}, "system": "monolayer GeS on Ti(10-11)", "channel": "GeS", "contact": "Ti", "contact_structure": "hcp", "contact_face": "(10-11)", "method": "One unstrained sheet on a slab of the contact, relaxed in r²SCAN+rVV10 by our DFT code, with 0.1 eV of Gaussian smearing, from a structure that the learned potential PET-MAD had chosen and relaxed. The Fermi level and the electrostatic potential are from r²SCAN+rVV10 single points in our DFT code. The work of separation is from r²SCAN+rVV10 single points on the whole and its two parts, in our DFT code. The free sheet's HSE06 band edges, from our DFT code, with corrections for spin–orbit coupling and the k-mesh from r²SCAN+rVV10 in VASP 6.6.1 (our patched build), are placed by the electrostatic potential at the sheet's innermost atoms. The values are the cells' weighted mean.", "check_against_measurements": {"summary": "Against published spectra of 18 monolayers on clean conductors (such as those of Bruix et al.), hole barriers were 0.20 eV off (root mean square, and 0.64 at worst), and the change from one channel to another 0.13 eV off, while three monolayer transistors' electron barriers (Xing et al. and Liu et al.) were 0.16 to 0.63 eV under the calculated ones. The change from one contact to another is much less sure: in those spectra it was 0.23 eV off, no better than predicting no change (0.20), and in devices, mostly of thicker flakes that were calculated as one sheet, it was 0.34 eV off against 0.42, a gain that rests on one laboratory's series, with only 5 of 14 large calculated changes measured at half their size or more. One more measured contact gave no result, as its relaxation didn't settle. A later comparison, with one spectrum each of MoSSe, WSSe, PtTe₂, phosphorene, arsenene and PbI₂ (such as that of Sakano et al.), was worse: their hole barriers were 0.38 eV off (0.73 for phosphorene), and a change of channel 0.41 eV, against 0.73 for predicting none. Beyond those, only the dichalcogenides of Mo and W, PtSe₂, InSe and GaSe were compared. The other properties, the metallic compounds and most of the other contacts weren't.", "properties": {"electron barrier": {"bar": "missed, with an error of 0.23 eV in a change of contact in spectra, against 0.20 for predicting no change, though it met the bar in devices and, over all the spectra, for a change of channel", "least_change_taken_as_resolved": "0.45 eV"}, "hole barrier": {"bar": "missed, with an error of 0.23 eV in a change of contact in spectra, against 0.20 for predicting no change, though it met the bar in devices and, over all the spectra, for a change of channel", "least_change_taken_as_resolved": "0.45 eV"}}, "failed": {"a barrier's change between two contacts, against spectra": "an error in a change of 0.23 eV, against a bar of 0.40 and 0.20 for predicting no change, though it beat that against devices"}}, "limits": "This is an ideal, clean and static contact to an undoped sheet, unlike a metal that is evaporated straight onto one. The free sheet's edges are moved rigidly, which leaves out the contact's screening of the gap and the mixing of their states. Barriers read from transistors can be far lower. Only pure Fe, Co and Ni have spin, and no charge density wave is looked for, though a contact's free top layer can relax into one. The sheet can shift one thin slab's work function by up to about 0.3 eV.", "caution": "Some of these results are doubtful; see the notes after them.", "definitions": "The electron barrier is the sheet's conduction edge less the Fermi level, and the hole barrier the Fermi level less its valence edge. The spacing is between the two facing planes of atoms. Each element of the sheet's lower face counts as a plane of its own, and the spacing is to the mean height of whichever lies lower. The work of separation parts the two without letting either relax.", "free_sheet": {"structure": "puckered", "lattice_A": [3.532, 4.607], "ionisation_energy_eV": 5.555, "electron_affinity_eV": 3.155}, "values": {"electron_barrier_eV": 1.22, "hole_barrier_eV": 1.18, "work_function_of_slab_underside_eV": 4.317, "vacuum_level_change_on_adding_sheet_eV": 0.156, "rigid_work_of_separation_J_per_m2": 5.492, "spacing_between_outer_planes_A": 1.689}, "cells": [{"contact_thickness": "8 planes", "contact_strains": [-0.0153, -0.037], "area_A2": 146.46, "weight": 0.5, "values": {"electron_barrier_eV": 1.208, "hole_barrier_eV": 1.191, "work_function_of_slab_underside_eV": 4.31, "vacuum_level_change_on_adding_sheet_eV": 0.072, "rigid_work_of_separation_J_per_m2": 5.421, "spacing_between_outer_planes_A": 1.721}, "largest_force_eV_per_A": 0.029, "structure_from_learned_potential": {"cell_A": [[-10.597, 0.0, 0.0], [-3.532, -13.82, 0.0], [0.0, 0.0, 26.425]], "symbols": ["Ge", "Ge", "S", "S", "Ge", "Ge", "S", "S", "Ge", "Ge", "S", "S", "Ge", "Ge", "S", "S", "Ge", "Ge", "S", "S", "Ge", "Ge", "S", "S", "Ge", "Ge", "S", "S", "Ge", "Ge", "S", "S", "Ge", "Ge", "S", "S", "Ti", "Ti", "Ti", "Ti", "Ti", "Ti", "Ti", "Ti", "Ti", "Ti", "Ti", "Ti", "Ti", "Ti", "Ti", "Ti", "Ti", "Ti", "Ti", "Ti", "Ti", "Ti", "Ti", "Ti", "Ti", "Ti", "Ti", "Ti", "Ti", "Ti", "Ti", "Ti", "Ti", "Ti", "Ti", "Ti", "Ti", "Ti", "Ti", "Ti", "Ti", "Ti", "Ti", "Ti", "Ti", "Ti", "Ti", "Ti", "Ti", "Ti", "Ti", "Ti", "Ti", "Ti", "Ti", "Ti", "Ti", "Ti", "Ti", "Ti", "Ti", "Ti", "Ti", "Ti", "Ti", "Ti", "Ti", "Ti", "Ti", "Ti", "Ti", "Ti", "Ti", "Ti", "Ti", "Ti", "Ti", "Ti", "Ti", "Ti"], "positions_A": [[-11.488, -10.771, 15.724], [-9.062, -8.842, 18.365], [-11.347, -11.456, 17.853], [-8.506, -9.672, 16.157], [-11.294, -7.53, 16.691], [-9.149, -4.756, 18.218], [-11.103, -6.062, 18.745], [-10.569, -4.839, 15.678], [-6.538, -11.881, 16.039], [-5.516, -8.9, 18.851], [-7.357, -10.029, 19.425], [-5.349, -8.88, 15.773], [-8.409, -6.746, 15.484], [-5.796, -4.187, 17.517], [-7.874, -6.741, 17.758], [-5.447, -5.32, 15.392], [-7.825, -3.061, 16.131], [-5.923, 0.435, 18.275], [-7.495, -1.335, 18.203], [-6.006, 0.683, 15.843], [-4.188, -11.097, 16.448], [-1.99, -10.129, 19.336], [-4.179, -10.956, 18.837], [-2.475, -8.621, 17.622], [-3.005, -6.462, 15.983], [-2.09, -4.463, 19.054], [-3.717, -5.694, 18.019], [-2.728, -3.446, 15.685], [-4.681, -2.297, 16.169], [-2.198, 0.1, 17.868], [-4.071, -1.248, 18.143], [-2.191, -0.358, 15.475], [0.41, -2.401, 15.968], [1.169, -0.05, 18.177], [-0.361, -2.027, 18.014], [1.237, 0.152, 15.6], [-5.436, -0.6, 14.036], [-0.348, -0.549, 13.995], [-6.213, -3.293, 14.108], [-0.938, -3.351, 14.006], [-6.813, -6.094, 13.76], [-1.329, -6.397, 14.158], [-7.285, -8.835, 14.234], [-2.777, -9.06, 15.18], [-8.708, -11.342, 14.466], [-2.977, -11.684, 14.196], [-11.246, -13.029, 13.992], [-6.365, -12.906, 13.592], [-8.554, -1.946, 13.853], [-3.236, -1.925, 13.864], [-9.135, -4.772, 13.805], [-3.644, -4.769, 13.898], [-10.024, -8.457, 14.617], [-4.534, -7.478, 13.998], [-11.086, -10.362, 13.383], [-5.293, -10.401, 13.815], [-9.621, -12.119, 11.792], [-4.322, -12.119, 11.792], [-6.795, -1.063, 11.792], [-1.496, -1.063, 11.792], [-7.501, -3.827, 11.792], [-2.202, -3.827, 11.792], [-8.208, -6.591, 11.792], [-2.909, -6.591, 11.792], [-8.914, -9.355, 11.792], [-3.616, -9.355, 11.792], [-12.284, -11.374, 11.542], [-6.985, -11.374, 11.542], [-9.458, -0.318, 11.542], [-4.159, -0.318, 11.542], [-10.164, -3.082, 11.542], [-4.866, -3.082, 11.542], [-10.871, -5.846, 11.542], [-5.572, -5.846, 11.542], [-11.577, -8.61, 11.542], [-6.279, -8.61, 11.542], [-10.41, -10.417, 9.502], [-5.112, -10.417, 9.502], [-11.117, -13.181, 9.502], [-5.818, -13.181, 9.502], [-8.291, -2.125, 9.502], [-2.992, -2.125, 9.502], [-8.997, -4.889, 9.502], [-3.698, -4.889, 9.502], [-9.704, -7.653, 9.502], [-4.405, -7.653, 9.502], [-2.476, -9.673, 9.122], [-7.775, -9.673, 9.122], [-3.182, -12.437, 9.122], [-8.481, -12.437, 9.122], [-0.356, -1.381, 9.122], [-5.655, -1.381, 9.122], [-1.063, -4.145, 9.122], [-6.362, -4.145, 9.122], [-1.77, -6.909, 9.122], [-7.068, -6.909, 9.122], [-11.2, -8.716, 7.308], [-5.901, -8.716, 7.308], [-11.906, -11.48, 7.308], [-6.608, -11.48, 7.308], [-9.08, -0.424, 7.308], [-3.782, -0.424, 7.308], [-9.787, -3.188, 7.308], [-4.488, -3.188, 7.308], [-10.493, -5.952, 7.308], [-5.194, -5.952, 7.308], [-3.266, -7.972, 7.0], [-8.564, -7.972, 7.0], [-3.972, -10.736, 7.0], [-9.271, -10.736, 7.0], [-4.678, -13.5, 7.0], [-9.977, -13.5, 7.0], [-1.852, -2.444, 7.0], [-7.151, -2.444, 7.0], [-2.559, -5.208, 7.0], [-7.858, -5.208, 7.0]]}, "structure_after_dft": {"cell_A": [[-10.597, 0.0, 0.0], [-3.532, -13.82, 0.0], [0.0, 0.0, 26.425]], "symbols": ["Ge", "Ge", "S", "S", "Ge", "Ge", "S", "S", "Ge", "Ge", "S", "S", "Ge", "Ge", "S", "S", "Ge", "Ge", "S", "S", "Ge", "Ge", "S", "S", "Ge", "Ge", "S", "S", "Ge", "Ge", "S", "S", "Ge", "Ge", "S", "S", "Ti", "Ti", "Ti", "Ti", "Ti", "Ti", "Ti", "Ti", "Ti", "Ti", "Ti", "Ti", "Ti", "Ti", "Ti", "Ti", "Ti", "Ti", "Ti", "Ti", "Ti", "Ti", "Ti", "Ti", "Ti", "Ti", "Ti", "Ti", "Ti", "Ti", "Ti", "Ti", "Ti", "Ti", "Ti", "Ti", "Ti", "Ti", "Ti", "Ti", "Ti", "Ti", "Ti", "Ti", "Ti", "Ti", "Ti", "Ti", "Ti", "Ti", "Ti", "Ti", "Ti", "Ti", "Ti", "Ti", "Ti", "Ti", "Ti", "Ti", "Ti", "Ti", "Ti", "Ti", "Ti", "Ti", "Ti", "Ti", "Ti", "Ti", "Ti", "Ti", "Ti", "Ti", "Ti", "Ti", "Ti", "Ti", "Ti", "Ti"], "positions_A": [[-11.31, -10.756, 15.751], [-8.865, -8.836, 18.396], [-11.082, -11.34, 17.9], [-8.403, -9.649, 16.133], [-11.183, -7.42, 16.662], [-7.82, -4.51, 18.411], [-10.874, -6.063, 18.571], [-10.717, -4.863, 15.583], [-6.5, -11.819, 16.049], [-5.38, -8.923, 18.889], [-7.193, -10.132, 19.351], [-5.23, -8.944, 15.756], [-8.354, -6.685, 15.743], [-5.46, -4.304, 17.465], [-7.419, -6.892, 17.81], [-5.422, -5.393, 15.328], [-7.901, -3.637, 15.981], [-5.692, 0.359, 18.384], [-7.318, -1.333, 18.403], [-5.864, 0.655, 15.883], [-4.097, -11.095, 16.337], [-1.908, -10.058, 19.242], [-4.043, -11.001, 18.681], [-2.388, -8.615, 17.474], [-2.998, -6.503, 15.857], [-1.906, -4.628, 18.998], [-3.694, -5.821, 17.995], [-2.727, -3.505, 15.687], [-4.68, -2.322, 16.165], [-2.008, -0.147, 17.983], [-3.971, -1.417, 18.214], [-2.109, -0.378, 15.529], [0.422, -2.526, 15.942], [1.421, -0.031, 18.161], [-0.25, -1.939, 18.035], [1.415, 0.051, 15.576], [-5.418, -0.696, 14.063], [-0.305, -0.588, 13.995], [-6.175, -3.402, 13.979], [-0.922, -3.368, 13.905], [-6.889, -6.239, 13.789], [-1.313, -6.401, 14.073], [-7.198, -8.914, 14.185], [-2.71, -9.125, 15.044], [-8.678, -11.358, 14.419], [-2.813, -11.761, 14.176], [-11.112, -13.028, 13.984], [-6.323, -12.934, 13.641], [-8.481, -1.989, 13.962], [-3.157, -1.955, 13.906], [-9.175, -4.866, 13.776], [-3.659, -4.794, 13.817], [-9.862, -8.321, 14.631], [-4.574, -7.508, 13.934], [-11.022, -10.312, 13.417], [-5.157, -10.482, 13.75], [-9.621, -12.119, 11.769], [-4.322, -12.119, 11.769], [-6.795, -1.063, 11.769], [-1.496, -1.063, 11.769], [-7.501, -3.827, 11.769], [-2.202, -3.827, 11.769], [-8.208, -6.591, 11.769], [-2.909, -6.591, 11.769], [-8.914, -9.355, 11.769], [-3.616, -9.355, 11.769], [-12.284, -11.374, 11.53], [-6.985, -11.374, 11.53], [-9.458, -0.318, 11.53], [-4.159, -0.318, 11.53], [-10.164, -3.082, 11.53], [-4.866, -3.082, 11.53], [-10.871, -5.846, 11.53], [-5.572, -5.846, 11.53], [-11.577, -8.61, 11.53], [-6.279, -8.61, 11.53], [-10.41, -10.417, 9.517], [-5.112, -10.417, 9.517], [-11.117, -13.181, 9.517], [-5.818, -13.181, 9.517], [-8.291, -2.125, 9.517], [-2.992, -2.125, 9.517], [-8.997, -4.889, 9.517], [-3.698, -4.889, 9.517], [-9.704, -7.653, 9.517], [-4.405, -7.653, 9.517], [-2.476, -9.673, 9.209], [-7.775, -9.673, 9.209], [-3.182, -12.437, 9.209], [-8.481, -12.437, 9.209], [-0.356, -1.381, 9.209], [-5.655, -1.381, 9.209], [-1.063, -4.145, 9.209], [-6.362, -4.145, 9.209], [-1.77, -6.909, 9.209], [-7.068, -6.909, 9.209], [-11.2, -8.716, 7.345], [-5.901, -8.716, 7.345], [-11.906, -11.48, 7.345], [-6.608, -11.48, 7.345], [-9.08, -0.424, 7.345], [-3.782, -0.424, 7.345], [-9.787, -3.188, 7.345], [-4.488, -3.188, 7.345], [-10.493, -5.952, 7.345], [-5.194, -5.952, 7.345], [-3.266, -7.972, 7.008], [-8.564, -7.972, 7.008], [-3.972, -10.736, 7.008], [-9.271, -10.736, 7.008], [-4.678, -13.5, 7.008], [-9.977, -13.5, 7.008], [-1.852, -2.444, 7.008], [-7.151, -2.444, 7.008], [-2.559, -5.208, 7.008], [-7.858, -5.208, 7.008]]}}, {"contact_thickness": "10 planes", "contact_strains": [-0.0153, -0.037], "area_A2": 146.46, "weight": 0.5, "values": {"electron_barrier_eV": 1.231, "hole_barrier_eV": 1.169, "work_function_of_slab_underside_eV": 4.324, "vacuum_level_change_on_adding_sheet_eV": 0.241, "rigid_work_of_separation_J_per_m2": 5.563, "spacing_between_outer_planes_A": 1.657}, "largest_force_eV_per_A": 0.012, "structure_from_learned_potential": {"cell_A": [[-10.597, 0.0, 0.0], [-3.532, -13.82, 0.0], [0.0, 0.0, 28.495]], "symbols": ["Ge", "Ge", "S", "S", "Ge", "Ge", "S", "S", "Ge", "Ge", "S", "S", "Ge", "Ge", "S", "S", "Ge", "Ge", "S", "S", "Ge", "Ge", "S", "S", "Ge", "Ge", "S", "S", "Ge", "Ge", "S", "S", "Ge", "Ge", "S", "S", "Ti", "Ti", "Ti", "Ti", "Ti", "Ti", "Ti", "Ti", "Ti", "Ti", "Ti", "Ti", "Ti", "Ti", "Ti", "Ti", "Ti", "Ti", "Ti", "Ti", "Ti", "Ti", "Ti", "Ti", "Ti", "Ti", "Ti", "Ti", "Ti", "Ti", "Ti", "Ti", "Ti", "Ti", "Ti", "Ti", "Ti", "Ti", "Ti", "Ti", "Ti", "Ti", "Ti", "Ti", "Ti", "Ti", "Ti", "Ti", "Ti", "Ti", "Ti", "Ti", "Ti", "Ti", "Ti", "Ti", "Ti", "Ti", "Ti", "Ti", "Ti", "Ti", "Ti", "Ti", "Ti", "Ti", "Ti", "Ti", "Ti", "Ti", "Ti", "Ti", "Ti", "Ti", "Ti", "Ti", "Ti", "Ti", "Ti", "Ti", "Ti", "Ti", "Ti", "Ti", "Ti", "Ti", "Ti", "Ti", "Ti", "Ti", "Ti", "Ti", "Ti", "Ti", "Ti", "Ti", "Ti", "Ti", "Ti", "Ti"], "positions_A": [[-19.909, -9.401, 18.232], [-18.148, -7.383, 20.901], [-19.982, -8.921, 20.574], [-17.798, -7.063, 18.526], [-20.836, -5.437, 18.161], [-18.49, -3.43, 20.392], [-20.474, -5.64, 20.401], [-18.581, -3.865, 17.798], [-17.408, -10.349, 18.745], [-14.673, -7.861, 20.086], [-16.566, -9.126, 20.706], [-14.742, -8.752, 17.824], [-15.673, -6.014, 18.636], [-15.231, -2.613, 20.447], [-16.459, -4.61, 20.528], [-15.23, -2.654, 17.881], [-17.72, -1.013, 17.99], [-14.753, 1.472, 20.15], [-17.342, -1.279, 20.195], [-15.085, 0.917, 17.908], [-11.931, -9.737, 18.381], [-11.327, -7.558, 20.834], [-12.617, -10.077, 20.472], [-11.848, -7.186, 18.17], [-13.119, -4.26, 18.337], [-11.168, -3.911, 21.495], [-13.185, -4.615, 20.566], [-10.608, -2.647, 19.616], [-12.567, -0.964, 18.077], [-11.547, 1.762, 20.304], [-12.949, -0.21, 20.206], [-11.598, 1.739, 17.79], [-9.657, -0.845, 18.444], [-7.772, 1.721, 20.48], [-9.665, 0.34, 20.561], [-8.07, 1.787, 18.012], [-5.35, -0.58, 16.318], [-0.214, -0.25, 16.31], [-6.28, -3.167, 16.308], [-0.506, -3.0, 17.298], [-6.914, -5.791, 16.544], [-1.626, -5.508, 16.292], [-7.545, -8.568, 16.646], [-2.287, -8.426, 16.337], [-8.293, -11.234, 16.3], [-2.856, -11.311, 16.399], [-11.346, -13.126, 16.007], [-6.204, -13.022, 16.215], [-8.677, -1.972, 16.175], [-3.032, -2.18, 16.157], [-9.345, -4.736, 15.947], [-4.235, -4.839, 16.393], [-10.012, -7.462, 16.349], [-4.824, -7.472, 15.946], [-10.7, -10.354, 16.204], [-5.419, -10.217, 16.388], [-9.621, -12.119, 14.083], [-4.322, -12.119, 14.083], [-6.795, -1.063, 14.083], [-1.496, -1.063, 14.083], [-7.501, -3.827, 14.083], [-2.202, -3.827, 14.083], [-8.208, -6.591, 14.083], [-2.909, -6.591, 14.083], [-8.914, -9.355, 14.083], [-3.616, -9.355, 14.083], [-12.284, -11.374, 13.873], [-6.985, -11.374, 13.873], [-9.458, -0.318, 13.873], [-4.159, -0.318, 13.873], [-10.164, -3.082, 13.873], [-4.866, -3.082, 13.873], [-10.871, -5.846, 13.873], [-5.572, -5.846, 13.873], [-11.577, -8.61, 13.873], [-6.279, -8.61, 13.873], [-10.41, -10.417, 11.796], [-5.112, -10.417, 11.796], [-11.117, -13.181, 11.796], [-5.818, -13.181, 11.796], [-8.291, -2.125, 11.796], [-2.992, -2.125, 11.796], [-8.997, -4.889, 11.796], [-3.698, -4.889, 11.796], [-9.704, -7.653, 11.796], [-4.405, -7.653, 11.796], [-2.476, -9.673, 11.513], [-7.775, -9.673, 11.513], [-3.182, -12.437, 11.513], [-8.481, -12.437, 11.513], [-0.356, -1.381, 11.513], [-5.655, -1.381, 11.513], [-1.063, -4.145, 11.513], [-6.362, -4.145, 11.513], [-1.77, -6.909, 11.513], [-7.068, -6.909, 11.513], [-11.2, -8.716, 9.499], [-5.901, -8.716, 9.499], [-11.906, -11.48, 9.499], [-6.608, -11.48, 9.499], [-9.08, -0.424, 9.499], [-3.782, -0.424, 9.499], [-9.787, -3.188, 9.499], [-4.488, -3.188, 9.499], [-10.493, -5.952, 9.499], [-5.194, -5.952, 9.499], [-3.266, -7.972, 9.115], [-8.564, -7.972, 9.115], [-3.972, -10.736, 9.115], [-9.271, -10.736, 9.115], [-4.678, -13.5, 9.115], [-9.977, -13.5, 9.115], [-1.852, -2.444, 9.115], [-7.151, -2.444, 9.115], [-2.559, -5.208, 9.115], [-7.858, -5.208, 9.115], [-11.989, -7.015, 7.301], [-6.69, -7.015, 7.301], [-12.696, -9.779, 7.301], [-7.397, -9.779, 7.301], [-13.402, -12.543, 7.301], [-8.104, -12.543, 7.301], [-10.576, -1.487, 7.301], [-5.278, -1.487, 7.301], [-11.283, -4.251, 7.301], [-5.984, -4.251, 7.301], [-4.055, -6.27, 7.0], [-9.354, -6.27, 7.0], [-4.762, -9.034, 7.0], [-10.06, -9.034, 7.0], [-5.468, -11.798, 7.0], [-10.767, -11.798, 7.0], [-2.642, -0.742, 7.0], [-7.941, -0.742, 7.0], [-3.348, -3.506, 7.0], [-8.647, -3.506, 7.0]]}, "structure_after_dft": {"cell_A": [[-10.597, 0.0, 0.0], [-3.532, -13.82, 0.0], [0.0, 0.0, 28.495]], "symbols": ["Ge", "Ge", "S", "S", "Ge", "Ge", "S", "S", "Ge", "Ge", "S", "S", "Ge", "Ge", "S", "S", "Ge", "Ge", "S", "S", "Ge", "Ge", "S", "S", "Ge", "Ge", "S", "S", "Ge", "Ge", "S", "S", "Ge", "Ge", "S", "S", "Ti", "Ti", "Ti", "Ti", "Ti", "Ti", "Ti", "Ti", "Ti", "Ti", "Ti", "Ti", "Ti", "Ti", "Ti", "Ti", "Ti", "Ti", "Ti", "Ti", "Ti", "Ti", "Ti", "Ti", "Ti", "Ti", "Ti", "Ti", "Ti", "Ti", "Ti", "Ti", "Ti", "Ti", "Ti", "Ti", "Ti", "Ti", "Ti", "Ti", "Ti", "Ti", "Ti", "Ti", "Ti", "Ti", "Ti", "Ti", "Ti", "Ti", "Ti", "Ti", "Ti", "Ti", "Ti", "Ti", "Ti", "Ti", "Ti", "Ti", "Ti", "Ti", "Ti", "Ti", "Ti", "Ti", "Ti", "Ti", "Ti", "Ti", "Ti", "Ti", "Ti", "Ti", "Ti", "Ti", "Ti", "Ti", "Ti", "Ti", "Ti", "Ti", "Ti", "Ti", "Ti", "Ti", "Ti", "Ti", "Ti", "Ti", "Ti", "Ti", "Ti", "Ti", "Ti", "Ti", "Ti", "Ti", "Ti", "Ti"], "positions_A": [[-19.709, -9.295, 18.074], [-18.439, -7.698, 21.977], [-19.688, -9.596, 22.109], [-17.391, -7.175, 17.936], [-20.526, -5.706, 18.183], [-18.607, -3.87, 20.241], [-20.516, -6.664, 20.935], [-18.596, -3.865, 17.62], [-17.501, -10.314, 18.74], [-14.702, -7.926, 19.864], [-16.739, -8.912, 20.489], [-14.525, -9.104, 17.68], [-15.402, -5.937, 18.37], [-15.201, -2.777, 20.262], [-16.182, -4.903, 20.233], [-14.98, -2.694, 17.721], [-17.548, -1.064, 17.932], [-14.762, 1.404, 20.046], [-17.418, -1.731, 20.124], [-14.984, 0.812, 17.792], [-11.457, -9.212, 18.296], [-11.036, -8.375, 22.174], [-12.281, -9.777, 20.336], [-11.984, -6.926, 18.031], [-12.683, -4.274, 18.359], [-11.097, -4.638, 21.774], [-13.031, -4.895, 20.498], [-10.225, -2.788, 20.5], [-12.198, -1.222, 18.216], [-11.435, 1.826, 19.949], [-12.764, -0.131, 20.164], [-11.564, 1.609, 17.47], [-9.37, -0.62, 18.162], [-7.505, 1.94, 20.139], [-9.45, 0.508, 20.191], [-7.965, 2.102, 17.781], [-5.268, -0.674, 16.2], [-0.135, -0.307, 16.124], [-6.178, -3.148, 16.216], [0.216, -3.12, 18.195], [-6.907, -5.646, 16.214], [-1.456, -5.348, 16.136], [-7.578, -8.567, 16.207], [-2.187, -8.235, 16.159], [-8.27, -11.332, 16.174], [-2.778, -10.949, 16.392], [-11.457, -13.149, 15.995], [-6.199, -13.234, 16.079], [-8.623, -2.014, 15.995], [-2.631, -2.238, 16.113], [-9.42, -4.691, 15.806], [-4.02, -4.741, 16.228], [-10.031, -7.374, 16.121], [-4.866, -7.552, 16.08], [-10.727, -10.258, 15.953], [-5.529, -10.334, 16.212], [-9.621, -12.119, 13.949], [-4.322, -12.119, 13.949], [-6.795, -1.063, 13.949], [-1.496, -1.063, 13.949], [-7.501, -3.827, 13.949], [-2.202, -3.827, 13.949], [-8.208, -6.591, 13.949], [-2.909, -6.591, 13.949], [-8.914, -9.355, 13.949], [-3.616, -9.355, 13.949], [-12.284, -11.374, 13.716], [-6.985, -11.374, 13.716], [-9.458, -0.318, 13.716], [-4.159, -0.318, 13.716], [-10.164, -3.082, 13.716], [-4.866, -3.082, 13.716], [-10.871, -5.846, 13.716], [-5.572, -5.846, 13.716], [-11.577, -8.61, 13.716], [-6.279, -8.61, 13.716], [-10.41, -10.417, 11.697], [-5.112, -10.417, 11.697], [-11.117, -13.181, 11.697], [-5.818, -13.181, 11.697], [-8.291, -2.125, 11.697], [-2.992, -2.125, 11.697], [-8.997, -4.889, 11.697], [-3.698, -4.889, 11.697], [-9.704, -7.653, 11.697], [-4.405, -7.653, 11.697], [-2.476, -9.673, 11.417], [-7.775, -9.673, 11.417], [-3.182, -12.437, 11.417], [-8.481, -12.437, 11.417], [-0.356, -1.381, 11.417], [-5.655, -1.381, 11.417], [-1.063, -4.145, 11.417], [-6.362, -4.145, 11.417], [-1.77, -6.909, 11.417], [-7.068, -6.909, 11.417], [-11.2, -8.716, 9.425], [-5.901, -8.716, 9.425], [-11.906, -11.48, 9.425], [-6.608, -11.48, 9.425], [-9.08, -0.424, 9.425], [-3.782, -0.424, 9.425], [-9.787, -3.188, 9.425], [-4.488, -3.188, 9.425], [-10.493, -5.952, 9.425], [-5.194, -5.952, 9.425], [-3.266, -7.972, 9.112], [-8.564, -7.972, 9.112], [-3.972, -10.736, 9.112], [-9.271, -10.736, 9.112], [-4.678, -13.5, 9.112], [-9.977, -13.5, 9.112], [-1.852, -2.444, 9.112], [-7.151, -2.444, 9.112], [-2.559, -5.208, 9.112], [-7.858, -5.208, 9.112], [-11.989, -7.015, 7.247], [-6.69, -7.015, 7.247], [-12.696, -9.779, 7.247], [-7.397, -9.779, 7.247], [-13.402, -12.543, 7.247], [-8.104, -12.543, 7.247], [-10.576, -1.487, 7.247], [-5.278, -1.487, 7.247], [-11.283, -4.251, 7.247], [-5.984, -4.251, 7.247], [-4.055, -6.27, 6.908], [-9.354, -6.27, 6.908], [-4.762, -9.034, 6.908], [-10.06, -9.034, 6.908], [-5.468, -11.798, 6.908], [-10.767, -11.798, 6.908], [-2.642, -0.742, 6.908], [-7.941, -0.742, 6.908], [-3.348, -3.506, 6.908], [-8.647, -3.506, 6.908]]}}], "notes_on_the_results": {"notes": ["in the first cell, the contact's top atoms have rearranged, by up to 1.03 Å over the learned potential's relaxation and DFT's, while the slab's underside was held flat, so the barriers and the step in the vacuum level include any change that this makes in the contact", "in the first cell, the learned potential slid the contact's top layer out of its crystal's stacking, and DFT left it 0.7 Å out without trying the crystal's own, so the barriers and the step in the vacuum level include any change that this makes in the contact", "in the first cell, the atoms of the sheet's lowest plane lie from 1.17 to 3.31 Å over the contact's top plane, and the barriers are means over places that differ by up to 0.63 eV", "in the second cell, the contact's top atoms have rearranged, by up to 2.02 Å over the learned potential's relaxation and DFT's, while the slab's underside was held flat, so the barriers and the step in the vacuum level include any change that this makes in the contact", "in the second cell, the atoms of the sheet's lowest plane lie from 1.07 to 4.10 Å over the contact's top plane, and the barriers are means over places that differ by up to 0.89 eV", "a bond in the sheet has changed by over 10%, so the barriers only say where the free sheet's edges would lie"]}, "run_times": ["starting structure from the learned potential PET-MAD, 2 runs (116 to 136 atoms): 129 to 176 s each on 16 vCPUs (AMD EPYC).", "r²SCAN+rVV10 relaxation in our DFT code, 3 runs (116 to 136 atoms): 2,871 to 3,653 s each on 60 vCPUs (AMD EPYC).", "r²SCAN+rVV10 single point in our DFT code, 2 runs (116 to 136 atoms): 171 to 372 s each on 60 vCPUs (AMD EPYC).", "r²SCAN+rVV10 single points on the whole and its two parts in our DFT code, 2 runs (116 to 136 atoms): 377 to 395 s each on 60 vCPUs (AMD EPYC, Intel Xeon)."]}